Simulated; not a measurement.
{"material": "amorphous Si₀.₆La₀.₄O₁.₈ on Ge", "family": "amorphous insulators on silicon, germanium and other cubic channels", "design": {"channel": "Ge", "host": "Si", "guest": "La", "share": 0.4, "nitrogen": 0}, "what": "one cell of amorphous Si₀.₆La₀.₄O₁.₈", "formula": "La16O72Si24", "method": "Quenched from the melt with the learned potential PET-MAD, which also gave the vibrations, and relaxed with its cell in r²SCAN (our DFT code). The gap with vibrations is from one snapshot, so its difference from the gap at rest is noisy. A gap is at Γ. It passes over one filled level for every 20 anions, and up to as many empty ones that are spread over fewer than ten atoms. The optical permittivity is from r²SCAN in VASP.", "check_against_measurements": {"summary": "This method failed its check, against internal photoemission from one group on 12 channels and photoemission from seven groups on silicon. Between channels, a change in the insulator's conduction edge over the channel's valence edge was 0.68 eV off (root mean square), where 0.5 was allowed and predicting no change gives 0.70. A change of insulator was 0.69 eV off for electrons, against 0.64, and 0.87 for holes, against 0.92. Without silica, both were about twice as far off as predicting no change. Against internal photoemission, the conduction edges of insulators other than silica lay 0.5 eV too low on silicon, on average, and 0.5 eV too high on germanium. Barriers for holes were 0.7 eV too high on average, and Al₂O₃'s and HfO₂'s on silicon 0.9 to 2.3 eV too high. Nine of the alloy channels weren't compared, SiGe among them. The channel's gap, which the barrier for electrons subtracts, is unchecked, as are the density, the permittivity and the bonds.", "properties": {}}, "caveats": ["By our own rule, a cell is partly crystallised if its cations' strongest Bragg peak is over half a perfect crystal's. Glassy ones have 0.15 to 0.4 of it, and some lie between.", "The hybrid's gaps of these glasses can miss those of real films by about 2 eV either way. Silica's is 9.9 eV against a measured 8.9 (Afanas'ev and Stesmans, 2000)."], "quench_ps": 14.1, "partly_crystallised": false, "density_g_cm3": 4.022, "optical_permittivity_zz": 2.896, "gap_ev": {"r2scan": 4.66, "hse06": 5.928, "dielectric_dependent_pbe0": 7.573, "dielectric_dependent_pbe0_with_vibrations": 7.273}, "cations": {"La": {"anions_around": 7.0, "median_bond_angstrom": 2.494}, "Si": {"anions_around": 4.0, "median_bond_angstrom": 1.629}}, "largest_force_left_ev_angstrom": 0.05, "structure_from_learned_potential": {"lattice_angstrom": [[11.818, 0.0, 0.0], [0.0, 11.818, 0.0], [0.0, 0.0, 11.818]], "sites_fractional": [["O", 0.5864, 0.3365, 0.0892], ["O", 0.1706, 0.315, 0.7947], ["O", 0.729, 0.9342, 0.8249], ["O", 0.4862, 0.2093, 0.6168], ["Si", 0.2559, 0.9394, 0.7954], ["Si", 0.5712, 0.9863, 0.3311], ["La", 0.7304, 0.6708, 0.0045], ["Si", 0.3834, 0.543, 0.4418], ["O", 0.3546, 0.4553, 0.9184], ["O", 0.7252, 0.8387, 0.1433], ["O", 0.1162, 0.0864, 0.2686], ["Si", 0.2533, 0.0668, 0.2643], ["O", 0.5851, 0.124, 0.3297], ["O", 0.919, 0.0472, 0.7691], ["O", 0.8207, 0.1751, 0.316], ["Si", 0.9962, 0.5205, 0.6751], ["La", 0.6724, 0.5138, 0.363], ["O", 0.4395, 0.6692, 0.4332], ["O", 0.9255, 0.6138, 0.3177], ["La", 0.264, 0.092, 0.5549], ["O", 0.3396, 0.6414, 0.0494], ["La", 0.1932, 0.4888, 0.1651], ["O", 0.277, 0.9307, 0.2723], ["Si", 0.6532, 0.3758, 0.7929], ["O", 0.3412, 0.207, 0.9565], ["O", 0.7825, 0.2658, 0.0074], ["Si", 0.9675, 0.4836, 0.3546], ["O", 0.0334, 0.3925, 0.631], ["O", 0.5144, 0.4825, 0.2319], ["O", 0.4922, 0.9345, 0.4261], ["O", 0.2695, 0.0759, 0.7727], ["O", 0.7054, 0.9466, 0.3353], ["O", 0.5099, 0.9883, 0.7884], ["La", 0.4434, 0.3067, 0.3169], ["O", 0.1798, 0.7243, 0.4575], ["O", 0.2892, 0.8795, 0.6743], ["O", 0.9029, 0.826, 0.7401], ["O", 0.0935, 0.6095, 0.6261], ["O", 0.0768, 0.1799, 0.6437], ["Si", 0.6993, 0.2032, 0.3645], ["Si", 0.8673, 0.9311, 0.8201], ["Si", 0.6184, 0.2004, 0.6172], ["O", 0.1206, 0.9164, 0.8159], ["Si", 0.9953, 0.5414, 0.9435], ["O", 0.9876, 0.0967, 0.0289], ["O", 0.5418, 0.5443, 0.0094], ["O", 0.2839, 0.543, 0.5394], ["O", 0.9396, 0.7639, 0.4986], ["Si", 0.5872, 0.4716, 0.1194], ["O", 0.5288, 0.9453, 0.2035], ["Si", 0.5559, 0.6082, 0.7672], ["La", 0.3648, 0.7287, 0.2564], ["Si", 0.4121, 0.571, 0.9574], ["O", 0.1785, 0.7105, 0.1953], ["O", 0.9414, 0.4209, 0.9909], ["O", 0.8583, 0.4266, 0.4089], ["O", 0.0149, 0.5253, 0.8096], ["Si", 0.5843, 0.8351, 0.1379], ["La", 0.8822, 0.1966, 0.6455], ["O", 0.8973, 0.9066, 0.9536], ["Si", 0.1615, 0.5973, 0.5035], ["Si", 0.7941, 0.9064, 0.2408], ["O", 0.556, 0.4667, 0.7647], ["La", 0.0801, 0.8313, 0.6283], ["O", 0.0557, 0.8911, 0.1078], ["O", 0.1446, 0.2576, 0.0618], ["O", 0.1289, 0.9655, 0.4992], ["Si", 0.1369, 0.3046, 0.662], ["O", 0.9177, 0.2689, 0.8245], ["O", 0.3124, 0.5282, 0.3229], ["O", 0.3267, 0.332, 0.1575], ["Si", 0.6321, 0.973, 0.735], ["La", 0.4551, 0.8101, 0.5759], ["O", 0.5548, 0.84, 0.0077], ["O", 0.0832, 0.5134, 0.4283], ["La", 0.0973, 0.8616, 0.3188], ["O", 0.6743, 0.6522, 0.819], ["O", 0.3052, 0.1096, 0.1411], ["O", 0.6874, 0.3107, 0.6765], ["Si", 0.644, 0.2444, 0.0061], ["La", 0.9779, 0.2124, 0.1968], ["Si", 0.8709, 0.7165, 0.3922], ["La", 0.7666, 0.7182, 0.6402], ["La", 0.3701, 0.3123, 0.7888], ["La", 0.4557, 0.0147, 0.9755], ["O", 0.871, 0.9956, 0.1717], ["O", 0.1151, 0.5654, 0.002], ["O", 0.7438, 0.6896, 0.4318], ["O", 0.6789, 0.0978, 0.6895], ["La", 0.1663, 0.762, 0.005], ["O", 0.552, 0.7209, 0.2003], ["O", 0.9138, 0.6464, 0.9694], ["Si", 0.9554, 0.9692, 0.0613], ["O", 0.6089, 0.1204, 0.034], ["O", 0.8831, 0.8212, 0.2993], ["O", 0.0207, 0.4116, 0.2485], ["O", 0.6456, 0.3233, 0.3337], ["La", 0.0941, 0.1447, 0.8704], ["O", 0.7118, 0.5233, 0.1432], ["O", 0.3155, 0.1407, 0.363], ["O", 0.2552, 0.2957, 0.5961], ["O", 0.3098, 0.8905, 0.9121], ["Si", 0.8559, 0.3429, 0.919], ["O", 0.4782, 0.4467, 0.4568], ["O", 0.5555, 0.6526, 0.6396], ["Si", 0.2784, 0.2327, 0.0758], ["O", 0.7003, 0.1908, 0.5045], ["O", 0.6332, 0.882, 0.6327], ["O", 0.4457, 0.6438, 0.8415], ["O", 0.8722, 0.5539, 0.6389], ["O", 0.7623, 0.4267, 0.8571], ["O", 0.5968, 0.2808, 0.8762]]}, "structure_after_r2scan": {"lattice_angstrom": [[12.026, 0.091, 0.44], [0.091, 11.783, -0.313], [0.44, -0.313, 11.82]], "sites_fractional": [["O", 0.5818, 0.3241, 0.0922], ["O", 0.1769, 0.3138, 0.8], ["O", 0.7278, 0.9342, 0.824], ["O", 0.5096, 0.2161, 0.6393], ["Si", 0.2602, 0.9446, 0.7893], ["Si", 0.5634, 0.0018, 0.3465], ["La", 0.7235, 0.6614, 0.0019], ["Si", 0.3607, 0.5557, 0.4359], ["O", 0.3515, 0.4435, 0.9398], ["O", 0.7203, 0.8319, 0.1572], ["O", 0.1138, 0.0974, 0.2708], ["Si", 0.2483, 0.0714, 0.2653], ["O", 0.5835, 0.1379, 0.3324], ["O", 0.9241, 0.0254, 0.7551], ["O", 0.816, 0.1941, 0.3009], ["Si", 0.0008, 0.5159, 0.6811], ["La", 0.6582, 0.5285, 0.35], ["O", 0.4141, 0.6832, 0.4441], ["O", 0.9454, 0.6413, 0.3065], ["La", 0.2676, 0.0772, 0.5431], ["O", 0.341, 0.6405, 0.0548], ["La", 0.216, 0.481, 0.1393], ["O", 0.2688, 0.938, 0.2897], ["Si", 0.6656, 0.3719, 0.7951], ["O", 0.3714, 0.1888, 0.9597], ["O", 0.7792, 0.2615, 0.0002], ["Si", 0.9675, 0.5051, 0.3328], ["O", 0.0626, 0.3962, 0.6307], ["O", 0.5032, 0.4808, 0.2285], ["O", 0.4823, 0.9673, 0.4517], ["O", 0.2767, 0.0809, 0.7708], ["O", 0.6936, 0.9572, 0.3468], ["O", 0.5189, 0.9677, 0.7708], ["La", 0.4421, 0.3084, 0.318], ["O", 0.157, 0.7291, 0.4506], ["O", 0.2928, 0.8834, 0.6621], ["O", 0.9014, 0.8051, 0.7528], ["O", 0.0723, 0.6222, 0.6253], ["O", 0.0882, 0.1797, 0.6486], ["Si", 0.6972, 0.2154, 0.3657], ["Si", 0.8635, 0.9226, 0.822], ["Si", 0.6385, 0.1963, 0.622], ["O", 0.1256, 0.9292, 0.8163], ["Si", 0.9947, 0.5389, 0.9499], ["O", 0.9811, 0.1043, 0.0344], ["O", 0.54, 0.5313, 0.0063], ["O", 0.2547, 0.5457, 0.5289], ["O", 0.9276, 0.7762, 0.5022], ["Si", 0.5804, 0.4623, 0.1146], ["O", 0.5241, 0.9463, 0.2244], ["Si", 0.5594, 0.5994, 0.7641], ["La", 0.3515, 0.7386, 0.2632], ["Si", 0.4145, 0.5604, 0.9611], ["O", 0.1783, 0.7393, 0.1901], ["O", 0.9422, 0.4145, 0.9876], ["O", 0.8484, 0.4558, 0.3676], ["O", 0.0212, 0.5273, 0.814], ["Si", 0.5818, 0.8304, 0.1594], ["La", 0.8982, 0.1737, 0.6424], ["O", 0.888, 0.9172, 0.9549], ["Si", 0.1383, 0.6037, 0.4964], ["Si", 0.7842, 0.9117, 0.2472], ["O", 0.5716, 0.4585, 0.7597], ["La", 0.072, 0.8407, 0.6309], ["O", 0.0445, 0.8983, 0.1005], ["O", 0.1619, 0.2443, 0.0492], ["O", 0.1131, 0.9735, 0.5046], ["Si", 0.1526, 0.3021, 0.6667], ["O", 0.9201, 0.2618, 0.8179], ["O", 0.3005, 0.548, 0.314], ["O", 0.326, 0.3143, 0.1626], ["Si", 0.6472, 0.9635, 0.7243], ["La", 0.4751, 0.8153, 0.5847], ["O", 0.5547, 0.8256, 0.0295], ["O", 0.0613, 0.5175, 0.4274], ["La", 0.0838, 0.873, 0.3185], ["O", 0.6685, 0.6508, 0.8187], ["O", 0.3044, 0.0917, 0.1359], ["O", 0.7153, 0.2991, 0.681], ["Si", 0.6449, 0.2351, 0.9984], ["La", 0.9839, 0.2293, 0.1997], ["Si", 0.8695, 0.7304, 0.3912], ["La", 0.7781, 0.6972, 0.6407], ["La", 0.3762, 0.2892, 0.7929], ["La", 0.4687, 0.9949, 0.9687], ["O", 0.8551, 0.9987, 0.1729], ["O", 0.1095, 0.5678, 0.006], ["O", 0.7469, 0.6895, 0.4299], ["O", 0.6925, 0.0872, 0.6817], ["La", 0.168, 0.7649, 0.0064], ["O", 0.5473, 0.7207, 0.2246], ["O", 0.9062, 0.6399, 0.9829], ["Si", 0.9455, 0.9769, 0.062], ["O", 0.613, 0.1086, 0.0153], ["O", 0.8742, 0.84, 0.3092], ["O", 0.0353, 0.4283, 0.2293], ["O", 0.6379, 0.3362, 0.3568], ["La", 0.091, 0.1454, 0.8685], ["O", 0.7009, 0.516, 0.1347], ["O", 0.3103, 0.15, 0.3581], ["O", 0.2727, 0.2791, 0.5993], ["O", 0.3133, 0.8915, 0.8978], ["Si", 0.8555, 0.3401, 0.9175], ["O", 0.4537, 0.46, 0.4486], ["O", 0.5617, 0.6456, 0.6392], ["Si", 0.2897, 0.2145, 0.0732], ["O", 0.7095, 0.1846, 0.499], ["O", 0.6625, 0.8688, 0.621], ["O", 0.4446, 0.6263, 0.8434], ["O", 0.8748, 0.5273, 0.6528], ["O", 0.7653, 0.4272, 0.8641], ["O", 0.6044, 0.2793, 0.875]]}, "run_times": ["r²SCAN and HSE06 on the channel's crystal in our DFT code (8 atoms): 44 s on 16 vCPUs (Intel Xeon).", "melt, quench and vibrations of the glass with PET-MAD, 6 runs (112 atoms): 1,949 to 2,708 s each on 4 vCPUs (AMD EPYC).", "r²SCAN relaxation of the glass in our DFT code, 6 runs (112 atoms): 209 to 543 s each on 16 vCPUs (AMD EPYC).", "levels of the glass in our DFT code, once with HSE06 and twice with dielectric-dependent PBE0, 6 runs (112 atoms): 307 to 638 s each on 16 vCPUs (AMD EPYC).", "melt and quench of the insulator on the channel with PET-MAD, 10 runs (230 atoms): 713 to 1,397 s each on 16 vCPUs (AMD EPYC).", "r²SCAN relaxation of the stack in our DFT code, 10 runs (230 atoms): 295 to 746 s each on 16 vCPUs (AMD EPYC, Intel Xeon)."]}